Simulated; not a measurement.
{"formula": "Zr6PdZn5", "space_group": "Immm", "property": "electric field gradients and quadrupole couplings", "method": {"name": "r²SCAN", "program": "our DFT code", "known_error": "In our tests on 74 crystals, none a known magnet or with a U, 83 quadrupole couplings lay typically 10% from the measured ones, but small ones can be far off, and in four salts with nearly degenerate d orbitals Fe's Mössbauer splittings were mostly 1.6 to 3 times too large."}, "notes": ["The gradients are for atoms at rest. Vzz is the tensor's principal value of largest size. A coupling is the size of eQVzz/h, for the isotope's tabulated quadrupole moment Q (Stone, IAEA, INDC(NDS)-0833, 2021). A site's number counts its element's sites in the structure's order.", "The gradient at Pd is what is left of large parts that cancel. In our repeats of gradients over 0.3 × 10²¹ V/m² that passed our other checks, our DFT code's and VASP's sizes differed by over a quarter at 3 of 36 sites of Pd and 12 of 55 of Pt.", "The gradients are those of the magnetic state, whose order, uneven filling of the orbitals or slight distortion can give a site a gradient or an asymmetry that the structure's symmetry forbids. Where it makes a site's atoms differ, the largest is given. An NQR line leaves out the hyperfine field of that order, which would split it."], "caution": "Some of these results are doubtful; see the notes after them.", "values": {"sites": {"Zr1": {"Vzz_1e21_V_per_m2": -1.66, "asymmetry": 0.76, "isotope": "91Zr", "quadrupole_coupling_size_MHz": 7.08, "highest_NQR_line_MHz": 1.95}, "Zr2": {"Vzz_1e21_V_per_m2": -1.7, "asymmetry": 0.07, "isotope": "91Zr", "quadrupole_coupling_size_MHz": 7.24, "highest_NQR_line_MHz": 2.17}, "Pd": {"Vzz_1e21_V_per_m2": -0.7, "asymmetry": 0.7, "isotope": "105Pd", "quadrupole_coupling_size_MHz": 11.2, "highest_NQR_line_MHz": 3.12}, "Zn1": {"Vzz_1e21_V_per_m2": 1.62, "asymmetry": 0.13, "Vzz_axis": "along b", "isotope": "67Zn", "quadrupole_coupling_size_MHz": 4.77, "highest_NQR_line_MHz": 1.43}, "Zn2": {"Vzz_1e21_V_per_m2": -0.66, "asymmetry": 0.54, "Vzz_axis": "along b", "isotope": "67Zn", "quadrupole_coupling_size_MHz": 1.95, "highest_NQR_line_MHz": 0.557}, "Zn3": {"Vzz_1e21_V_per_m2": -0.15, "asymmetry": 0.96, "Vzz_axis": "along c", "isotope": "67Zn", "quadrupole_coupling_size_MHz": 0.431, "highest_NQR_line_MHz": 0.115}}}, "structure": {"cell": {"a": 4.726, "b": 6.605, "c": 14.192}, "sites": [["Zr", "4g", 0, 0.2519, 0], ["Zr", "8l", 0, 0.2491, 0.3328], ["Pd", "2b", 0, 0.5, 0.5], ["Zn", "2c", 0.5, 0.5, 0], ["Zn", "4i", 0, 0, 0.1665], ["Zn", "4j", 0.5, 0, 0.3325]], "relaxed_in": "r²SCAN", "starting_structure": "a calculated one from the Alexandria database"}, "ground_state": {"method": "r²SCAN", "program": "our DFT code", "energy_above_hull_meV_per_atom": 48, "magnetic_order": "antiferromagnetic", "kind_of_order_is_decided_in_this_method": false}, "notes_on_the_results": {"notes": ["At Zn3, a coarser mesh of k-points changes the gradient by 7%.", "At Zr1, Zr2 and Pd, a coarser mesh of k-points may change the gradient by up to a quarter, or by 0.04 × 10²¹ V/m² where it is small.", "Where the asymmetry is near 1, Vzz's sign and axis say little.", "The remaining notes are on the crystal's structure and ground state.", "The magnetic order is undecided, since the lowest states are too close to rank with confidence. DFT often gives a metal weak moments that the real one lacks, so this one's may not be real."]}, "run_times": {"this_property": ["Our DFT code, r²SCAN single point with electric field gradients, 2 runs (24 atoms, spin-polarised): 70 s (216 k-points) and 88 s (420 k-points) on 16 vCPUs (AMD EPYC)."]}}